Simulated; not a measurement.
{"formula": "V3GeCN", "space_group": "P-3m1", "property": "magnetic ground state among collinear orders", "method": {"name": "r²SCAN", "program": "dft", "known_error": "On metals of V to Ni other than oxides and halides in our tests, it told rightly whether a magnet has a net moment or is an antiferromagnet in 82 of 96, made strong magnets' net moments 14% too large on average, and gave moments to 13 of 22 that have no magnetic order. Its competing phases and elements may have used any of our builds. Put on one zero, their energies agreed within 0.13 meV per atom in nine of ten, but about one magnetic run in fifty ended in another state."}, "notes": ["The moments are spins alone, and a site's is that within a sphere whose radius is about 0.4 of its atom's shortest bond.", "A label such as V1 counts that element's sites, in the structure's order.", "Plain r²SCAN's moments in the antiferromagnetic metals that we tested were about right where the measured ones are large, but 1 to 2 μB too high where those are about 2 μB or less. Plain r²SCAN also gives moments, small or large, to many metals that have no magnetic order."], "caution": "Some of these results are doubtful; see the notes after them.", "structure": {"cell": {"a": 2.961, "c": 17.268}, "sites": [["V", "1a", 0, 0, 0], ["V", "1b", 0, 0, 0.5], ["V", "2d", "1/3", "2/3", 0.1331], ["V", "2d", "1/3", "2/3", 0.3687], ["Ge", "2c", 0, 0, 0.2518], ["C", "2d", "1/3", "2/3", 0.5706], ["N", "2d", "1/3", "2/3", 0.9305]], "relaxed_in": "r²SCAN", "starting_structure": "a calculated one from the Open Quantum Materials Database"}, "values": {"magnetic_order": "antiferromagnetic", "kind_of_order_is_decided_in_this_method": true, "net_moment_μB_per_formula_unit": 0.0, "site_moments_μB": {"V1": [1.23, -1.23], "V2": [0.13, -0.13], "V3": [1.2, -1.2], "V4": [0.51, -0.51], "Ge": [0.04, -0.04]}, "list_of_orders": [{"order": "spins opposed in all of the V1–V3 pairs at 2.83 Å, none of the V1–V1 pairs at 2.98 Å and all of the V1–V3 pairs at 4.11 Å", "energy_meV_per_magnetic_atom": 0}, {"order": "the ground state's order (spins opposed in 1/3 of the V1–V3 pairs at 2.83 Å, 2/3 of the V1–V1 pairs at 2.98 Å and all of the V1–V3 pairs at 4.11 Å)", "energy_meV_per_magnetic_atom": 6.3}, {"order": "spins opposed in 2/3 of the V1–V3 pairs at 2.83 Å, 2/3 of the V1–V1 pairs at 2.98 Å and none of the V1–V3 pairs at 4.11 Å", "energy_meV_per_magnetic_atom": 12.7}]}, "ground_state": {"method": "r²SCAN", "program": "dft", "energy_above_hull_meV_per_atom": 74}, "notes_on_the_results": {"notes": ["By their coarse meshes of k-points, the list's energies can be several meV off.", "Spins are opposed in 1/3 of the V1–V3 pairs at 2.86 Å and in 2/3 of the V1–V1 pairs at 2.96 Å. The pairs that N bridges at over 140° are V–N–V at 4.12 Å (178°), all opposed.", "This is the lowest state found from 27 collinear starts. The list's distances and energies, per magnetic atom, are from rougher runs with fewer k-points, on the structure relaxed from parallel spins. With the two compared states relaxed and with the full k-points, this state lies 6.1 meV per magnetic atom below the state that parallel spins led to. The order that is lowest in the list ends 6.1 meV per magnetic atom above this one. Some spins of a parallel start turned over by themselves, so there is no relaxed parallel state to compare with. The list leaves out further states, from +26 up. The atoms that count as magnetic here are 5/6 of the V.", "In its magnetic order, a distortion strains the crystal by up to 1.0% and shifts atoms by up to 0.01 Å, which is averaged out in the structure that is given. Before that averaging, V1 has 6 N (2 at 2.07 and 4 at 2.10 Å)."]}}